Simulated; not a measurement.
{"formula": "AgBiTeO6", "space_group": "P-31c", "property": "electric field gradients and quadrupole couplings", "method": {"name": "r²SCAN", "program": "dft", "known_error": "In our tests on 74 crystals, 83 quadrupole couplings of various elements lay typically 10% from the measured ones, and within 25% four times in five, though small ones can be far off."}, "notes": ["The gradients are for atoms at rest. Vzz is the tensor's principal value of largest size. A coupling is the size of eQVzz/h, for the isotope's tabulated quadrupole moment Q (Stone, IAEA, INDC(NDS)-0833, 2021, and for Bi arXiv:2503.19488). The gradients are calculated with harder PAW data than usual, which can change the gradients at elements other than Bi by about a tenth.", "Spin–orbit coupling is left out, which can move the gradients at and beside Bi and Te. In our tests it moved some heavy elements' by next to nothing, and Bi's in Bi₂Se₃ by over half.", "The remaining notes are on the crystal's structure and ground state.", "r²SCAN puts Cu's and Ag's filled d levels too high, so such a compound's gap is typically 0.8 to 1.5 eV too narrow, and can close."], "caution": "Some of these results are doubtful; see the notes after them.", "values": {"sites": {"Ag": {"Vzz_1e21_V_per_m2": -1.98, "asymmetry": 0.0}, "Bi": {"Vzz_1e21_V_per_m2": 20.2, "asymmetry": 0.0, "Vzz_axis": "along c", "isotope": "209Bi", "quadrupole_coupling_size_MHz": 206, "highest_NQR_line_MHz": 34.4}, "Te": {"Vzz_1e21_V_per_m2": 4.54, "asymmetry": 0.0}, "O": {"Vzz_1e21_V_per_m2": -12.1, "asymmetry": 0.74, "isotope": "17O", "quadrupole_coupling_size_MHz": 7.5, "highest_NQR_line_MHz": 2.07}}}, "structure": {"cell": {"a": 5.424, "c": 10.039}, "sites": [["Ag", "2b", 0, 0, 0], ["Bi", "2c", "1/3", "2/3", 0.25], ["Te", "2d", "2/3", "1/3", 0.25], ["O", "12i", 0.0247, 0.3841, 0.6398]], "relaxed_in": "r²SCAN", "starting_structure": "a calculated one from the Alexandria database"}, "ground_state": {"method": "r²SCAN", "program": "dft", "energy_above_hull_meV_per_atom": 99, "magnetic_order": "none"}, "notes_on_the_results": {"notes": ["By Löwdin's projections, Bi's p orbital along the axis of Vzz holds 0.52 electrons, and the two across it 0.56 each on average. These counts move charge from anions to cations, so they compare only between sites with like neighbours, and to about 0.03 electron. In our tests an imbalance of under 0.2 electron followed the gradient poorly.", "At Ag, Te and O, a coarser mesh of k-points may change the gradient by up to a quarter, or by 0.04 × 10²¹ V/m² where it is small."]}, "run_times": {"this_property": ["r²SCAN single point with electric field gradients, 2 runs (18 atoms, 800 eV cutoff): 18 s (405 k-points) and 34 s (1,008 k-points) on 16 vCPUs (AMD EPYC).", "r²SCAN single point (18 atoms, 405 k-points): 11 s on 16 vCPUs (AMD EPYC).", "Together these used 17 vCPU-minutes."]}}